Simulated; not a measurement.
{"formula": "SrCu9Al4", "space_group": "I4/mcm", "property": "relaxed structure and formation energy", "method": {"name": "r²SCAN", "program": "dft", "known_error": "On alloys and other crystals with few anions or none in our tests, it missed measured formation enthalpies by 0.05 eV per atom and volumes by 1.5% on average. Its competing phases and elements may have used any of our builds. Put on one zero, their energies agreed within 0.13 meV per atom in nine of ten, but about one magnetic run in fifty ended in another state."}, "notes": ["A learned potential took the relaxation's first steps, and DFT finished it. No distortion of lower symmetry was looked for, except any that an order of spins or orbitals brings, so the crystal may be unstable against one.", "The hull is built from a list of measured and predicted phases of these elements, in the same method. Most of those were relaxed by a learned potential and then loosely by DFT, which in a few left the potential's cell as it was.", "In our tests the cohesive energies of 22 transition metals missed by 0.4 eV per atom on average, and a compound carries its elements' errors in proportion.", "The states at the Fermi level are averaged over about 0.1 eV.", "A label such as Cu1 counts that element's sites, in the structure's order.", "The formation energy is relative to fcc Sr (ferromagnetic in r²SCAN, unlike the real metal; the moments lower that metal by about 8 meV per Sr atom), fcc Cu and fcc Al.", "Our list of phases has no other structure of this formula, so none was compared."], "values": {"formation_energy_eV_per_atom": -0.254, "energy_above_hull_meV_per_atom": 0, "cohesive_energy_eV_per_atom": 3.91, "band_gap_eV": 0.0, "states_at_fermi_level_per_eV_per_atom": 0.41, "unenhanced_sommerfeld_coefficient_mJ_per_K2_per_mol_of_atoms": 0.98, "density_g_per_cm3": 6.32, "volume_Å3_per_atom": 14.41, "magnetic_order": "none", "dimensions_of_bonding": 3, "is_polar": false, "nearest_neighbours_Å": {"Cu–Cu": 2.48, "Cu–Al": 2.5, "Sr–Al": 3.41}, "neighbours": {"Sr": "8 Al at 3.41 Å and 16 Cu (8 at 3.42 and 8 at 3.45 Å)", "Cu1": "8 Cu (4 at 2.48 and 4 at 2.50 Å) and 4 Al at 2.55 Å [icosahedron]", "Cu2": "6 Cu at 2.50 to 2.75 Å, 4 Al (2 at 2.57 and 2 at 2.62 Å) and 2 Sr at 3.42 Å", "Cu3": "6 Cu at 2.48 to 2.67 Å, 4 Al (2 at 2.50 and 2 at 2.61 Å) and 2 Sr at 3.45 Å", "Al": "9 Cu at 2.50 to 2.62 Å, 1 Al at 2.80 Å and 2 Sr at 3.41 Å"}, "lowest_mixture_of_other_formulas": [{"formula": "Cu10Al3", "space_group": "P6_3/m", "share_of_atoms": 0.531, "formation_energy_eV_per_atom": -0.188, "structure_is_by_analogy": true}, {"formula": "SrCu7Al6", "space_group": "Cmcm", "share_of_atoms": 0.257, "formation_energy_eV_per_atom": -0.351, "structure_is_by_analogy": true}, {"formula": "SrCu2Al", "space_group": "R-3m", "share_of_atoms": 0.212, "formation_energy_eV_per_atom": -0.258, "structure_is_by_analogy": true}], "energy_above_that_mixture_meV_per_atom": -9}, "structure": {"cell": {"a": 8.305, "c": 11.7}, "sites": [["Sr", "4a", 0, 0, 0.25], ["Cu", "4d", 0, 0.5, 0], ["Cu", "16k", 0.0603, 0.2054, 0], ["Cu", "16l", 0.1138, 0.6138, 0.3217], ["Al", "16l", 0.1814, 0.6814, 0.1195]], "relaxed_in": "r²SCAN", "before_relaxation": {"source": "a calculated one from the Alexandria database", "space_group": "I4/mcm", "cell": {"a": 8.396, "c": 11.792}, "sites": [["Sr", "4a", 0, 0, 0.25], ["Cu", "4d", 0, 0.5, 0], ["Cu", "16k", 0.0597, 0.2045, 0], ["Cu", "16l", 0.1152, 0.6152, 0.3212], ["Al", "16l", 0.181, 0.681, 0.1189]]}}, "notes_on_the_results": {"notes": ["The relaxed crystal is itself among the listed phases, one from Alexandria.", "No lower state came from starting with parallel spins."]}, "run_times": {"relaxation_and_ground_state": ["The learned potential PET-MAD, first guess at the structure, which DFT may not use (28 atoms): 17 s on 4 vCPUs (AMD EPYC).", "r²SCAN single point, 2 runs (28 atoms): 26 s (75 k-points, light settings) and 43 s (3×3×3 k-mesh, spin-polarised) on 4 vCPUs (Intel Xeon).", "r²SCAN single point, 3 runs (28 atoms): from 10 s (6×6×6 k-mesh) to 21 s (75 k-points, spin-polarised, light settings) on 16 vCPUs, summing to 51 s.", "r²SCAN relaxation, 2 runs (28 atoms): 14 s (6×6×6 k-mesh, 4 steps) and 20 s (5×5×5 k-mesh, 5 steps) on 16 vCPUs.", "r²SCAN single point with band energies (28 atoms, 5×5×5 k-mesh, bands at 59 k-points): 34 s on 16 vCPUs (Intel Xeon).", "Together these used 37 vCPU-minutes."]}}